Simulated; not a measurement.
{"formula": "Y6PSe3S2", "space_group": "C2/m", "property": "optical response and colour of a metal", "method": {"name": "r²SCAN", "program": "dft", "known_error": "In our tests on 21 metals, its reflectance near 633 nm missed the measured one by 4 percentage points in the median, but by 19 to 28 in copper, TiN and AuAl₂, and in an earlier test by 38 in VN."}, "notes": ["The spectrum is that of independent particles, without local fields or spin–orbit coupling. The free electrons' damping isn't calculated, but taken as 0.1 eV. The transitions between bands are smeared by 0.1 eV, and their lifetimes, which would smooth peaks and dips, are left out.", "A reflectance is a flat surface's at normal incidence, and the colour is that of its mirror reflection in daylight. They and ε are means over polarisations. The film is free-standing and has that mean ε, and the sunlight is AM1.5G. The sphere is far smaller than the wavelength, and a value for a range is a mean over photon energy. The dip is the lowest clear local minimum from 390 to 750 nm, and its place is only rough.", "The lowest plasmon is taken as the first energy at which ε₁ rises through zero with an ε₂ under 2, or under 5 if that zero is sharp. The strongest peak of energy loss can lie far higher."], "values": {"unscreened_plasma_energy_of_free_electrons_eV": 3.82, "least_unscreened_plasma_energy_over_polarisations_eV": 2.94, "polarisation_of_plasmon_and_onset": "in the direction in which the crystal conducts best", "lowest_plasmon_eV": 2.49, "interband_onset_eV": null, "width_of_clear_window_above_plasmon_eV": 0.0, "reflectance_percent": {"450 nm": 11, "550 nm": 46, "633 nm": 66, "650 nm": 68}, "permittivity_at_633_nm": {"ε1": -4.9, "ε2": 4.2}, "dip_in_reflectance": {"wavelength_nm": 440, "reflectance_percent": 11}, "interband_ε2": {"0.5 eV": 56, "0.75 eV": 18, "1 eV": 8.0, "1.25 eV": 20, "1.5 eV": 11, "2 eV": 3.8, "3 eV": 2.2, "5 eV": 6.8}, "plasmonic_quality_−ε1/ε2_at_633_nm": 1.1, "colour_CIELAB": {"L*": 73, "a*": 8, "b*": 51, "C*": 52}, "sunlight_absorbed_by_an_opaque_piece_percent": 42, "daylight_through_a_10_nm_film_percent": 71, "width_of_hyperbolic_range_eV": 0.34, "absorption_of_a_small_sphere_in_water_um2_per_um3": {"400 to 700 nm": 39, "700 to 1350 nm": 6.6}, "mean_interband_ε2_from_800_to_2500_nm": 19}, "structure": {"cell": {"a": 6.908, "b": 11.963, "c": 7.029, "beta": 109.11}, "sites": [["Y", "4i", 0.253, 0, 0.7746], ["Y", "8j", 0.2392, 0.1638, 0.2258], ["P", "2a", 0, 0, 0], ["Se", "2d", 0, 0.5, 0.5], ["Se", "4h", 0, 0.1677, 0.5], ["S", "4g", 0, 0.3332, 0]], "relaxed_in": "r²SCAN", "starting_structure": "a calculated one from the Alexandria database"}, "ground_state": {"method": "r²SCAN", "program": "dft", "energy_above_hull_meV_per_atom": 0, "magnetic_order": "none"}, "notes_on_the_results": {"notes": ["The free electrons' plasma energy is 3.82 eV (4.2 at 5° from a, 4.2 along b and 2.9 nearly perpendicular to the ab plane). The plasmon is given for light polarised in the direction in which the crystal conducts best. With the transitions between bands, the lowest plasmon lies at 2.49 eV, where that polarisation's ε₁ rises through zero and ε₂, with the free electrons' part, is 1.6.", "Up to 8 eV, the mean ε₂ of the transitions between bands has local peaks of 21 at 1.3 eV and 7.7 at 5.4 eV. For light polarised in the direction in which the crystal conducts best, the ε₂ of the transitions between bands is already over 1 at 0.3 eV, the lowest energy that is looked at, so no onset is given. It is over 1 at the plasmon, so no clear window, in which it would stay under 1, opens there.", "At 633 nm, by axis, ε is −5.6 + 7.9i nearly perpendicular to the ab plane, −4.5 + 2.4i along b and −4.5 + 2.4i at 3° from a. Depending on the polarisation, the reflectance runs from 58 to 70%, a contrast of 12 points.", "Between 0.5 and 5 eV, a small sphere of it in water absorbs with its most prominent peak at 2.08 eV, where its cross-section for each volume is 81 μm² per μm³ and ε is −3.2 + 2.1i for the polarisation that absorbs most. The sphere's plasmon needs ε₁ near −3.5 and a small ε₂.", "From 0.82 eV to 1.16 eV the crystal is hyperbolic: ε₁ is negative for one polarisation and positive for another, and in both larger in size than ε₂. The loss matters least at 1.00 eV, where ε is −31 + 11i along a and 21 + 6.8i perpendicular to the ab plane. Its lower end is set by the positive ε₁, and just beyond it ε is 4.7 + 4.9i perpendicular to the ab plane. Its upper end is set by the positive ε₁, and just beyond it ε is 30 + 31i perpendicular to the ab plane."]}, "run_times": {"this_property": ["r²SCAN single point with independent-particle optics (12 atoms, 240 k-points, 108 empty bands, k·p interpolation between the k-points): 21 min on 16 vCPUs (AMD EPYC)."]}}